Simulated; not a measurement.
{"formula": "Ca2ZrVO6", "space_group": "P2_1/c", "property": "electronic permittivity and Born charges", "method": {"name": "HSE06 perturbation theory, with the ions held, on the structure from r²SCAN+U (U = 1 eV on V), in its magnetic order", "program": "dft", "known_error": "In our tests of HSE06 on 15 magnetic insulators, beside four in which it gave no value or didn't finish, the electronic permittivity was typically 6% from the measured one, and no crystal's mean error was much over 10%, except in two compounds of Eu, whose values were 20 and 51% too high."}, "notes": ["The indices and the reflectance, at normal incidence, hold well below the gap and above the vibrations, and the polarisability is by Clausius and Mossotti's relation. A single permittivity is a mean over directions, and the single index and the reflectance follow from the mean electronic permittivity. The principal indices are listed lowest first, and the birefringence is their spread.", "Tensors have x along a and y in the plane of a and b, and a Born tensor is that of the atom at its site's listed position, with a row for each direction of the field. An element's sites are numbered in the structure's order.", "The structure's stability wasn't tested in HSE06.", "The remaining notes are on the crystal's structure and ground state.", "r²SCAN+U can choose the wrong magnetic order, or give one to a crystal that really has none.", "A U can give moments to a compound with one d electron that really has none, as it does the metal SrVO₃, and VO₂, whose ions really pair."], "caution": "Some of these results are doubtful; see the notes after them.", "structure": {"cell": {"a": 5.444, "b": 5.554, "c": 9.528, "beta": 124.72}, "sites": [["Ca", "4e", 0.2596, 0.0469, 0.7493], ["Zr", "2a", 0, 0, 0], ["V", "2d", 0.5, 0, 0.5], ["O", "4e", 0.1685, 0.0284, 0.2569], ["O", "4e", 0.2578, 0.6984, 0.0478], ["O", "4e", 0.3579, 0.2194, 0.0457]], "relaxed_in": "r²SCAN+U (U = 1 eV on V)", "starting_structure": "a calculated one from the Alexandria database"}, "values": {"electronic_permittivity": 4.73, "refractive_index": 2.17, "principal_refractive_indices": [2.148, 2.17, 2.204], "birefringence": 0.055, "reflectance_below_the_gap": 0.137, "electronic_polarisability_Å3_per_formula_unit": 15.7, "electronic_permittivity_tensor": [[4.66, 0, -0.05], [0, 4.86, 0], [-0.05, 0, 4.66]], "born_charges_e": [{"site": "Ca", "mean": 2.42, "tensor": [[2.43, -0.02, -0.05], [-0.29, 2.45, 0.07], [-0.01, 0.03, 2.38]]}, {"site": "Zr", "mean": 6.19, "tensor": [[6.08, -0.52, 0.71], [0.52, 6.34, 0.06], [-0.7, 0.12, 6.15]]}, {"site": "V", "mean": 5.93, "tensor": [[5.83, -1.08, -0.72], [-0.29, 6.46, 0.15], [0.24, -0.03, 5.5]]}, {"site": "O1", "mean": -2.76, "tensor": [[-1.91, 0.02, -0.09], [-0.11, -1.75, -0.01], [0.03, -0.01, -4.62]]}, {"site": "O2", "mean": -2.78, "tensor": [[-3.25, 1.4, 0.02], [1.35, -3.35, 0.1], [0.11, 0.08, -1.75]]}, {"site": "O3", "mean": -2.93, "tensor": [[-3.23, -1.63, 0.12], [-1.63, -3.75, 0.19], [0.11, 0.23, -1.82]]}]}, "ground_state": {"method": "r²SCAN+U", "program": "dft", "energy_above_hull_meV_per_atom": 26, "magnetic_order": "ferromagnetic"}, "notes_on_the_results": {"notes": ["Where the gap without exact exchange is narrow or closed, as it is here, HSE06's electronic permittivity can be far off."]}, "run_times": {"this_property": ["HSE06 single point (20 atoms, 36 k-points, spin-polarised): 8.7 min on 16 vCPUs (AMD EPYC).", "HSE06 DFPT permittivity and Born charges with their ground state (20 atoms, 36 k-points, further k-points of its own for the field's response, spin-polarised): 6.8 min on 32 vCPUs (AMD EPYC).", "Together these used 6.0 vCPU-hours."]}}